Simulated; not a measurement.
{"formula": "Hf4Co3Ir", "space_group": "R-3m", "property": "magnetic moments under pressure", "method": {"name": "r²SCAN, from cells of slightly less and more volume with the shape and atoms relaxed, at 0 K", "program": "dft", "known_error": "In our tests of r²SCAN on three strongly magnetic metals, the net moment's fall with pressure was within 12% of the measured one in two of them, but three times too small in YFe₂, and in 29 crystals whose d ln m/d ln V was 1 or more, another meta-GGA found no magnetic order in half, and typically differed by a factor of two in the rest."}, "notes": ["The values leave out spin–orbit coupling.", "The remaining notes are on the crystal's structure and ground state.", "r²SCAN can give a metal moments that are too large, or that the real one lacks, and can choose the wrong order."], "structure": {"cell": {"a": 4.523, "c": 22.192}, "sites": [["Hf", "6c", 0, 0, 0.1231], ["Hf", "6c", 0, 0, 0.373], ["Co", "3a", 0, 0, 0], ["Co", "6c", 0, 0, 0.2503], ["Ir", "3b", 0, 0, 0.5]], "relaxed_in": "r²SCAN", "starting_structure": "a calculated one from the Alexandria database"}, "values": {"log_moment_slope_with_log_volume": 1.39, "hydrostatic_bulk_modulus_GPa": 168}, "ground_state": {"method": "r²SCAN", "program": "dft", "energy_above_hull_meV_per_atom": 0, "magnetic_order": "ferromagnetic"}, "notes_on_the_results": {"notes": ["With 2% less and more volume (steps of 0.02 in ln V), and the shape and atoms relaxed, in the same magnetic order, the pressure changes by +3.49 and −3.23 GPa, which is a bulk modulus of 168 GPa. Each 1% of volume changes a by 0.33% and c by 0.34%.", "The integral of the spin density's size, which is 0.76 μB per atom, changes by −2.83% when squeezed and by +2.73% when stretched, so d ln m/d ln V is 1.39. The net moment changes by 0.000 and +0.005 μB per formula unit."]}, "run_times": {"this_property": ["r²SCAN relaxation in a fixed cell, 5 runs (8 atoms, 864 k-points, spin-polarised): from 24 s to 45 s (both of those: 2 steps) on 16 vCPUs, summing to 2.9 min."]}}